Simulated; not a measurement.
{"formula": "Zr2ON2", "space_group": "P1", "property": "band gap under pressure", "method": {"name": "r²SCAN, from cells of slightly less and more volume with the shape and atoms relaxed, at 0 K", "program": "dft", "known_error": "In our tests of r²SCAN on nine mostly stiff crystals without moments, the gap's dE/d ln V was on average 1.0 eV from the measured one and its dE/dP 7 meV per GPa, though a soft crystal's error per GPa can be many times that."}, "notes": ["The remaining notes are on the crystal's structure and ground state.", "The gap in r²SCAN is typically 20 to 30% too narrow, by our tests."], "caution": "Some of these results are doubtful; see the notes after them.", "values": {"gap_slope_with_pressure_meV_per_GPa": -3.8, "gap_slope_with_log_volume_eV": 0.81, "least_direct_gap_slope_with_log_volume_eV": 0.32, "hydrostatic_bulk_modulus_GPa": 212}, "structure": {"cell": {"a": 8.778, "b": 8.787, "c": 8.788, "alpha": 109.43, "beta": 109.45, "gamma": 109.49}, "sites": [["Zr", "1a", 0, 0, 0], ["Zr", "1a", 0.0086, 0.5193, 0.5016], ["Zr", "1a", 0.0429, 0.2254, 0.7486], ["Zr", "1a", 0.2238, 0.695, 0.9692], ["Zr", "1a", 0.2523, 0.9665, 0.7051], ["Zr", "1a", 0.2632, 0.4754, 0.2249], ["Zr", "1a", 0.284, 0.258, 0.4652], ["Zr", "1a", 0.4683, 0.7306, 0.6819], ["Zr", "1a", 0.4986, 0.4368, 0.9308], ["Zr", "1a", 0.5101, 0.9445, 0.4347], ["Zr", "1a", 0.5323, 0.2269, 0.2615], ["Zr", "1a", 0.7156, 0.1856, 0.961], ["Zr", "1a", 0.7397, 0.9658, 0.2121], ["Zr", "1a", 0.7526, 0.4738, 0.7131], ["Zr", "1a", 0.7825, 0.7568, 0.4586], ["Zr", "1a", 0.9572, 0.7129, 0.1729], ["O", "1a", 0.0149, 0.9683, 0.7528], ["O", "1a", 0.0252, 0.0089, 0.2613], ["O", "1a", 0.2171, 0.7118, 0.2285], ["O", "1a", 0.4823, 0.2143, 0.9899], ["O", "1a", 0.5255, 0.519, 0.7291], ["O", "1a", 0.7929, 0.2456, 0.2444], ["O", "1a", 0.9762, 0.2431, 0.9714], ["O", "1a", 0.9763, 0.4265, 0.7045], ["N", "1a", 0.0291, 0.7391, 0.4437], ["N", "1a", 0.203, 0.4574, 0.4399], ["N", "1a", 0.2399, 0.2012, 0.6711], ["N", "1a", 0.2578, 0.7451, 0.7586], ["N", "1a", 0.2823, 0.2322, 0.1981], ["N", "1a", 0.2941, 0.4863, 0.9876], ["N", "1a", 0.4803, 0.9411, 0.173], ["N", "1a", 0.4917, 0.9882, 0.6867], ["N", "1a", 0.5129, 0.2054, 0.4924], ["N", "1a", 0.522, 0.7008, 0.4526], ["N", "1a", 0.7073, 0.7034, 0.1808], ["N", "1a", 0.7226, 0.9286, 0.945], ["N", "1a", 0.7435, 0.5076, 0.4793], ["N", "1a", 0.7639, 0.4377, 0.9543], ["N", "1a", 0.7898, 0.0246, 0.4901], ["N", "1a", 0.9926, 0.7476, 0.9443]], "relaxed_in": "r²SCAN", "starting_structure": "a calculated one from the Materials Project"}, "ground_state": {"method": "r²SCAN", "program": "dft", "energy_above_hull_meV_per_atom": 0, "band_gap_eV": 2.11, "magnetic_order": "none"}, "notes_on_the_results": {"notes": ["With 2% less and more volume (steps of 0.02 in ln V), and the shape and atoms relaxed, the pressure changes by +4.43 and −4.04 GPa, which is a bulk modulus of 212 GPa. Each 1% of volume changes a by 0.32%, b by 0.33% and c by 0.34%, and the angles too.", "The r²SCAN gap changes by −16 meV when squeezed and by +16 meV when stretched, so dE/d ln V is 0.81 eV and dE/dP is −3.8 meV per GPa.", "The least direct gap changes by −6 meV when squeezed and by +7 meV when stretched, so its dE/d ln V is 0.32 eV and its dE/dP is −1.5 meV per GPa.", "A slope of under 1 eV in the volume is within the method's error, so even its sign is unsure."]}, "run_times": {"this_property": ["r²SCAN relaxation in a fixed cell, 9 runs (40 atoms, 96 k-points): from 45 s (3 steps) to 5.4 min (5 steps) on 16 vCPUs, summing to 23 min.", "r²SCAN single point with band energies, 3 runs (40 atoms, 3×3×3 k-mesh, bands at 53 k-points): 28 to 56 s each on 16 vCPUs (Intel Xeon), summing to 2.1 min.", "Together these used 6.7 vCPU-hours."]}}